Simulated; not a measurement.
{"formula": "Ca3SiAs4", "space_group": "Pnma", "property": "electric field gradients and quadrupole couplings", "method": {"name": "r²SCAN", "program": "dft", "known_error": "In our tests on 74 crystals, 83 quadrupole couplings of various elements lay typically 10% from the measured ones, and within 25% four times in five, though small ones can be far off."}, "notes": ["The gradients are for atoms at rest. Vzz is the tensor's principal value of largest size. A coupling is the size of eQVzz/h, for the isotope's tabulated quadrupole moment Q (Stone, IAEA, INDC(NDS)-0833, 2021). A site's number counts its element's sites in the structure's order.", "The remaining notes are on the crystal's structure and ground state.", "The gap in r²SCAN is typically 20 to 30% too narrow, by our tests."], "caution": "Some of these results are doubtful; see the notes after them.", "values": {"sites": {"Ca1": {"Vzz_1e21_V_per_m2": -2.04, "asymmetry": 0.6, "isotope": "43Ca", "quadrupole_coupling_size_MHz": 2.01, "highest_NQR_line_MHz": 0.415}, "Ca2": {"Vzz_1e21_V_per_m2": 3.39, "asymmetry": 0.27, "isotope": "43Ca", "quadrupole_coupling_size_MHz": 3.34, "highest_NQR_line_MHz": 0.711}, "Si": {"Vzz_1e21_V_per_m2": -1.71, "asymmetry": 0.34}, "As1": {"Vzz_1e21_V_per_m2": 12.2, "asymmetry": 0.65, "Vzz_axis": "towards a neighbouring Si", "isotope": "75As", "quadrupole_coupling_size_MHz": 92.1, "highest_NQR_line_MHz": 49.2}, "As2": {"Vzz_1e21_V_per_m2": 14.9, "asymmetry": 0.15, "Vzz_axis": "towards a neighbouring Si", "isotope": "75As", "quadrupole_coupling_size_MHz": 112, "highest_NQR_line_MHz": 56.4}, "As3": {"Vzz_1e21_V_per_m2": 21.8, "asymmetry": 0.82, "Vzz_axis": "at 48° to its shortest bond (to Si)", "isotope": "75As", "quadrupole_coupling_size_MHz": 164, "highest_NQR_line_MHz": 90.8}}}, "structure": {"cell": {"a": 8.023, "b": 10.215, "c": 9.441}, "sites": [["Ca", "4c", 0.1563, 0.25, 0.0838], ["Ca", "8d", 0.0435, 0.5519, 0.3092], ["Si", "4c", 0.2618, 0.25, 0.5445], ["As", "4c", 0.0314, 0.25, 0.3921], ["As", "4c", 0.1967, 0.25, 0.7789], ["As", "8d", 0.1386, 0.5445, 0.9581]], "relaxed_in": "r²SCAN", "starting_structure": "a calculated one from the Alexandria database"}, "ground_state": {"method": "r²SCAN", "program": "dft", "energy_above_hull_meV_per_atom": 90, "magnetic_order": "none"}, "notes_on_the_results": {"notes": ["By Löwdin's projections, As1's p orbital along the axis of Vzz holds 1.13 electrons, and the two across it 1.47 each on average; As2's p orbital along the axis of Vzz holds 1.16 electrons, and the two across it 1.46 each on average; As3's p orbital along the axis of Vzz holds 0.98 electrons, and the two across it 1.39 each on average. These counts move charge from anions to cations, so they compare only between sites with like neighbours, and to about 0.03 electron. In our tests such counts followed large changes of a gradient, but not always those of about 10%.", "Where the asymmetry is near 1, Vzz's sign and axis say little."]}, "run_times": {"this_property": ["r²SCAN single point with electric field gradients (32 atoms, 54 k-points): 29 s on 16 vCPUs (Intel Xeon).", "r²SCAN single point (32 atoms, 54 k-points): 43 s on 16 vCPUs (Intel Xeon).", "Together these used 19 vCPU-minutes."]}}